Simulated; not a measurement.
{"formula": "HfTa2Ga4", "space_group": "I4/mmm", "property": "electric field gradients and quadrupole couplings", "method": {"name": "r²SCAN", "program": "dft", "known_error": "In our tests on 74 crystals, 83 quadrupole couplings of various elements lay typically 10% from the measured ones, and within 25% four times in five, though small ones can be far off."}, "notes": ["The gradients are for atoms at rest. Vzz is the tensor's principal value of largest size. A coupling is the size of eQVzz/h, for the isotope's tabulated quadrupole moment Q (Stone, IAEA, INDC(NDS)-0833, 2021).", "Spin–orbit coupling is left out, which can move the gradients at and beside Hf and Ta. In our tests it moved some heavy elements' by next to nothing, and Bi's in Bi₂Se₃ by over half."], "caution": "Some of these results are doubtful; see the notes after them.", "structure": {"cell": {"a": 6.541, "c": 5.489}, "sites": [["Hf", "2a", 0, 0, 0], ["Ta", "4d", 0, 0.5, 0.25], ["Ga", "8h", 0.304, 0.304, 0]], "relaxed_in": "r²SCAN", "starting_structure": "a guess, made by putting other elements into another crystal's structure, and relaxing or resizing it with learned potentials"}, "values": {"sites": {"Hf": {"Vzz_1e21_V_per_m2": 18.2, "asymmetry": 0.0, "isotope": "177Hf", "quadrupole_coupling_size_MHz": 1482, "highest_NQR_line_MHz": 318}, "Ta": {"Vzz_1e21_V_per_m2": -27.2, "asymmetry": 0.0, "isotope": "181Ta", "quadrupole_coupling_size_MHz": 2087, "highest_NQR_line_MHz": 447}, "Ga": {"Vzz_1e21_V_per_m2": -8.37, "asymmetry": 0.21, "Vzz_axis": "at right angles to c", "isotope": "69Ga", "quadrupole_coupling_size_MHz": 34.6, "highest_NQR_line_MHz": 17.4}}}, "ground_state": {"method": "r²SCAN", "program": "dft", "energy_above_hull_meV_per_atom": 45, "magnetic_order": "none"}, "notes_on_the_results": {"notes": ["By Löwdin's projections, Ga's p orbital along the axis of Vzz holds 0.87 electrons, and the two across it 0.75 each on average. These counts move charge from anions to cations, so they compare only between sites with like neighbours, and to about 0.03 electron. In our tests an imbalance of under 0.2 electron followed the gradient poorly.", "At Hf and Ta, a coarser mesh of k-points may change the gradient by up to a quarter, or by 0.04 × 10²¹ V/m² where it is small."]}, "run_times": {"this_property": ["r²SCAN single point with electric field gradients (7 atoms, 15×15×15 k-mesh): 12 s on 16 vCPUs (AMD EPYC).", "r²SCAN single point with electric field gradients (7 atoms, 12×12×12 k-mesh): 19 s on 4 vCPUs (AMD EPYC).", "r²SCAN single point (7 atoms, 9×9×9 k-mesh): 15 s on 4 vCPUs (AMD EPYC).", "Together these used 5.5 vCPU-minutes."]}}